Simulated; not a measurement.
{"formula": "MoF3", "space_group": "R-3c", "property": "infrared spectrum", "method": {"name": "r²SCAN+U (U = 2.7 eV on Mo), from the harmonic vibrations at Γ and the Born charges, with those charges from Berry phases, and with the electronic permittivity in HSE06", "program": "dft", "known_error": "In our tests of r²SCAN on 200 measured infrared and Raman lines of 41 crystals, half of the frequencies were within 1.6% and nine in ten within 7%, soft ones worst, but no intensity was compared with a measurement; none of those tests was on a magnet."}, "notes": ["In our tests HSE06's electronic permittivity was 5% below the measured one in MnO, and 7 to 25% below PBEsol+U's in four oxides.", "By symmetry, the optical modes are A1g + 3Eg, seen in Raman spectra alone; 2A2u + 4Eu, seen in infrared spectra alone; and 2A1u + 2A2g, seen in neither.", "The lines are at their harmonic, transverse frequencies. Stability away from Γ wasn't calculated. Intensities are areas, averaged over directions and for a mole of the formula as it's written. A relative one has the largest as 100, and is null where symmetry forbids the line. Brackets give the direction of the field that is absorbed. Only the main shares of the kinetic energy are given. A line with no motion named may still stretch bonds.", "The remaining notes are on the crystal's structure and ground state.", "The gap in r²SCAN+U may be too narrow, but a U on Mo or W can also open a gap in a crystal that is really a metal.", "r²SCAN+U can choose the wrong magnetic order, or give one to a crystal that really has none."], "values": {"infrared_active_lines": 6, "strongest_line_cm-1": 478, "its_intensity_km_per_mol": 809, "total_intensity_km_per_mol": 1429, "highest_polar_longitudinal_frequency_cm-1": 633, "lines": [{"frequency_cm-1": 123, "symmetry": "Eg", "relative_intensity": null, "raman_active": true, "kinetic_energy": "F 100%"}, {"frequency_cm-1": 183, "symmetry": "Eu (⊥ c)", "relative_intensity": 1, "raman_active": false, "kinetic_energy": "F 94%"}, {"frequency_cm-1": 201, "symmetry": "Eu (⊥ c)", "relative_intensity": 1, "raman_active": false, "kinetic_energy": "Mo 62%, F 38%"}, {"frequency_cm-1": 202, "symmetry": "A2g", "relative_intensity": null, "raman_active": false, "kinetic_energy": "F 100%"}, {"frequency_cm-1": 205, "symmetry": "A1u", "relative_intensity": null, "raman_active": false, "kinetic_energy": "F 59%, Mo 41%"}, {"frequency_cm-1": 218, "symmetry": "A2u (∥ c)", "relative_intensity": 3, "raman_active": false, "kinetic_energy": "F 82%, Mo 18%"}, {"frequency_cm-1": 246, "symmetry": "A1g", "relative_intensity": null, "raman_active": true, "kinetic_energy": "F 100%"}, {"frequency_cm-1": 262, "symmetry": "Eg", "relative_intensity": null, "raman_active": true, "kinetic_energy": "F 100%"}, {"frequency_cm-1": 354, "symmetry": "Eu (⊥ c)", "relative_intensity": 7, "raman_active": false, "kinetic_energy": "Mo 51%, F 49%"}, {"frequency_cm-1": 360, "symmetry": "A1u", "relative_intensity": null, "raman_active": false, "kinetic_energy": "Mo 59%, F 41%"}, {"frequency_cm-1": 478, "symmetry": "Eu (⊥ c)", "relative_intensity": 100, "raman_active": false, "kinetic_energy": "F 82%, Mo 18%", "motion": "stretches Mo–F"}, {"frequency_cm-1": 481, "symmetry": "A2u (∥ c)", "relative_intensity": 63, "raman_active": false, "kinetic_energy": "F 81%, Mo 19%", "motion": "stretches Mo–F"}, {"frequency_cm-1": 521, "symmetry": "Eg", "relative_intensity": null, "raman_active": true, "kinetic_energy": "F 100%", "motion": "stretches Mo–F"}, {"frequency_cm-1": 614, "symmetry": "A2g", "relative_intensity": null, "raman_active": false, "kinetic_energy": "F 100%", "motion": "stretches Mo–F"}]}, "structure": {"cell": {"a": 5.187, "c": 14.612}, "sites": [["Mo", "6b", 0, 0, 0], ["F", "18e", 0.3591, 0, 0.25]], "relaxed_in": "r²SCAN+U (U = 2.7 eV on Mo)", "starting_structure": "a measured one from the Crystallography Open Database"}, "ground_state": {"method": "r²SCAN+U", "program": "dft", "energy_above_hull_meV_per_atom": 0, "magnetic_order": "antiferromagnetic"}, "notes_on_the_results": {"notes": ["The Born charges, as means over directions and each element's atoms, are 3.56 for Mo and −1.19 for F."]}, "run_times": {"this_property": ["r²SCAN+U finite-difference Γ-point phonons with their ground state (8 atoms, 108 k-points, spin-polarised): 66 s on 16 vCPUs (AMD EPYC).", "r²SCAN+U single point with Berry-phase polarisation, 5 runs (8 atoms, 5×5×5 k-mesh, spin-polarised): 14 to 42 s each on 4 vCPUs (AMD EPYC), summing to 3.0 min.", "HSE06 single point (8 atoms, 25 k-points, spin-polarised): 8 s on 16 vCPUs (AMD EPYC).", "HSE06 DFPT permittivity and Born charges with their ground state (8 atoms, 25 k-points, 72-point k-mesh for the field's response in a reduced basis, 3×3×3 k-mesh for the exact exchange in that response, spin-polarised): 21 min on 32 vCPUs (AMD EPYC).", "Together these used 12 vCPU-hours."]}}